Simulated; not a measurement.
{"property": "core-level binding energies and their shifts (XPS)", "surface": "α-cristobalite SiO₂(101) with 4.9 single silanols per nm²", "species": "What this step leaves on the surface.", "step": "Ligand's removal by a hydrogen atom, on α-cristobalite SiO₂(101) with 4.9 single silanols per nm²: first Hf(MeCp)₂Me(OMe) binds at O–H and loses Me as CH₄; and in this step an H atom takes the grafted group's OMe, as MeOH", "equation": "O–Hf(MeCp)₂(OMe)* + H → O–Hf(MeCp)₂* + MeOH", "notation": "A star marks what is bound to the surface. The atoms before a grafted atom count the surface's hydrogens that its ligands have taken, and it may be bonded to more. MeCp is methylcyclopentadienyl, Me is methyl and OMe is methoxo.", "molecules": ["Hf(MeCp)₂Me(OMe), methoxo(methyl)bis(methylcyclopentadienyl)hafnium", "H, hydrogen atom", "MeOH, methanol"], "structure_from": "r²SCAN+rVV10 in our DFT code relaxed it, after a search with a learned potential. In that functional the step's energy is +0.03 eV, where a negative one is downhill. That doesn't show that the step occurs, and the product may have lower forms.", "series": ["Core levels after a step on α-cristobalite SiO₂(101) with 4.9 single silanols per nm²: first M(MeCp)₂Me(OMe) binds at O–H and loses Me as CH₄; and in this step an H atom takes the grafted group's OMe, as MeOH, changing the central atom M"], "slab": "The slab was cut from the bulk crystal, with two sheets of tetrahedra. Its lowest layers are held at the bulk's places, and their cut bonds are capped with H. Its top was annealed with the learned potential PET-MAD-S 1.6, and r²SCAN+rVV10 then chose among several forms. Here its cell has 64 O, 32 Si, 29 H, Hf and 12 C in all, on 1.63 nm², which makes 0.61 of the added species per nm².", "definition": "A binding energy is the energy that takes one electron out of that atom's core shell, with the other electrons relaxed and the nuclei held, as in the main line of an X-ray photoelectron spectrum (XPS). It counts from the clean face's vacuum level, with the substrate's own lines held where they are on the clean face, as spectra are aligned in practice. A measured spectrum counts from the sample's Fermi level, and so lies several eV lower, so it's the distances between the lines here, the substrate's included, that compare with one. A shift is this line less the other, so that a positive one is a higher binding energy. Its initial-state part is the change in the depth of the shell's Kohn–Sham level without a hole, and its final-state part is the rest, which is negative where the hole is better screened. Satellites, multiplets and vibrations are left out.", "method": "Plane-wave PAW DFT in VASP 6.6.1, in r²SCAN, HSE06 and PBEsol, all on that one structure, with a cutoff of 450 eV, real-space projectors, Gaussian smearing of 0.05 eV, the Γ point, and the Coulomb kernel cut off across the vacuum. The PAW files are O, Si_GW, H, Hf_sv_GW and C. Each energy is the difference of two self-consistent total energies, with and without the hole (ΔSCF). The hole is spherical and has no spin, and the rest of the core is frozen. The runs are spin-polarised, with the total moment held at 1 μB. The electron leaves the slab. Our own classical correction turns the thin slab, with a hole in every cell, into a thick solid with one hole. It treats the hole as a charge in a layered dielectric (after Komsa and Pasquarello, Phys. Rev. Lett. 110, 095505, 2013), whose permittivity is the slab's own answer to a field in r²SCAN. With a hole the bands' fillings are held, with few or no empty bands, so VASP's warnings of too few bands and of their order are expected. The energy is minimised until a step gains under 3 meV, or for at most 21 steps (twice, if those still gain over 30), in PBEsol from the ground state's orbitals, and then in each other functional from the last one's. That aims at the state which grows out of the ground state, though where the hole pulls an empty level down, electrons can drift into it. Charges are Bader's, from critic2, and count the hole's own. They're only a rough guide to a shift, since a hole makes its atom's basin swell, and the border between two atoms of one element moves easily. So a species' gain of Bader electrons overstates what the hole draws from the slab, most of all where its atom is bonded to the surface. A bond here is a distance within about 0.4 Å of the sum of two covalent radii.", "scale": "The calculation gives only differences, so each functional is made to match one measured line of each element, which no shift depends on: Hf 4f7/2 at 14.2 eV from the Fermi level in hafnium (as given by the X-Ray Data Booklet), with HSE06 made to match r²SCAN on HfCl4 gas instead; C 1s at 290.84 eV in CH4 gas (as given by Wang and Chong, 2025); O 1s at 539.9 eV in H2O gas (as given by Ozaki et al., 2016); Si 2p3/2 at 107.1 eV in SiH4 gas (our estimate from the 107.3 eV that Ozaki et al., 2016 give for Si 2p, which we take for the doublet's centre). ", "known_errors": "Our lab check was on OH, water and small molecules on oxides, half of them on TiO₂. r²SCAN missed 14 measured shifts between two lines of one element in one sample by 0.30 eV on average, or 11% of their mean size (HSE06 by 0.31 eV and PBEsol by 0.29 eV), and by 1.1 at most, and had the right sign in 14 of the 14 of 0.2 eV or more. It missed 4 distances between lines of unlike elements by 0.34 eV on average, or 0.16% (HSE06 by 0.26 eV and PBEsol by 0.53 eV), and by 0.5 at most. That met our own marks. It had no case like this one, with such a species on this sort of substrate, so these values' errors may be larger. A transition metal's own line in a compound is less sure: r²SCAN missed 6 measured shifts of Ti, Cr, Fe and Co between gases by 0.45 eV on average, or 18% (HSE06 by 0.30 eV). The scale of Hf is set in a metallic crystal, and carries over to other materials less well. On such scales r²SCAN's binding energies of gases were off from measurements by -0.1 to +0.1 eV for Sn, -1.2 to -0.3 eV for Ti, -1.1 to -0.3 eV for Cr, +0.3 to +0.4 eV for Fe and +0.2 to +0.9 eV for Co (at most 0.3%), and no other element was tested. A distance between such a line and another element's has that error too, and shifts between like compounds should be surer. On the molecules by which we chose the PAW files, r²SCAN's shifts differed on average from those of all-electron PySCF, whose whole core relaxes, by 0.04 eV for Hf (2%; 3 molecules; 0.25 eV in the final-state part alone), 0.05 eV for C (1%; 10 molecules; 0.03 eV in the final-state part alone), 0.03 eV for O (2%; 8 molecules; 0.05 eV in the final-state part alone) and 0.18 eV for Si (7%; 6 molecules; 0.11 eV in the final-state part alone). In tests on a few insulators and semiconductors, a line moved by 0.03 eV on average and 0.16 at most with the holes twice as far apart, at the same coverage (21 holes, in PBEsol); by 0.03 eV on average and 0.10 at most with a thicker slab (9 holes, in PBEsol); by 0.01 eV on average and 0.08 at most with a finer k-mesh (15 holes, in PBEsol); by 0.03 eV on average and 0.13 at most with a cutoff of 600 eV and exact projectors (9 holes, in r²SCAN). Between our thin slabs of one compound, the distance of the substrate's own lines from each other varies by up to about 0.4 eV (0.7 in SrTiO₃). No shift of a surface species from a free molecule was checked against measurements, and such a one also has the error of the face's vacuum level. The lines are for this coverage, and include the field of the species in the other cells. In three PBEsol tests outside metals, a quarter of the coverage moved a line by 0.14 to 0.37 eV, or 14 to 27% of the species' change to the vacuum level. A line also depends on its structure: bonds 0.02 Å shorter moved one molecule's Hf 4f by 0.22 eV.", "substrate": {"about": "Its own lines are of a hole on one atom near the clean slab's middle, which is only 4 Å under its outermost atoms, moved by their initial-state shifts to the mean of that element's atoms there.", "binding_energy_eV": {"Si 2p3/2": {"r²SCAN": 108.64, "HSE06": 108.69, "PBEsol": 108.4}, "O 1s": {"r²SCAN": 537.97, "HSE06": 537.95, "PBEsol": 537.94}}, "electronic_permittivity_in_the_slab's_middle_in_r²SCAN": 2.2, "change_of_the_vacuum_level_from_the_clean_face's_in_r²SCAN_eV": -0.42}, "lines": [{"line": "Hf 4f7/2", "atom": "Hf1", "which_is": "Hf in C12H14Hf, bonded to 10 C, and to O of the surface", "atoms_like_it_with_itself": 1, "bond_lengths_ang": {"C": "2.44 to 2.53", "surface O": [2.02]}, "height_over_the_clean_face's_outermost_heavy_atom_ang": 2.0, "doubt": "The atom has a moment, so its measured line is split by the hole's spin, and this is only about the mean of those parts.", "binding_energy_eV": {"r²SCAN": 20.75, "HSE06": 20.57, "PBEsol": 20.64}, "shifts": [{"from": "free Hf(MeCp)2Me(OMe)'s Hf bonded to O and 11 C", "eV": {"r²SCAN": -0.09, "HSE06": -0.12, "PBEsol": 0.02}, "initial-state_part_in_r²SCAN_eV": 0.49, "final-state_part_in_r²SCAN_eV": -0.58}], "in_r²SCAN": {"bader_charge_without_and_with_the_hole_e": [1.87, 1.88], "species'_gain_of_bader_electrons_with_the_hole": 0.17, "moment_without_and_with_the_hole_muB": [0.8, 1.08], "correction_for_the_hole's_images_already_included_eV": 2.28}}, {"line": "C 1s", "atom": "C2", "which_is": "C in C12H14Hf, bonded to H, 2 C and Hf", "atoms_like_it_with_itself": 8, "bond_lengths_ang": {"H": [1.08], "C": [1.42, 1.42], "Hf": [2.47]}, "height_over_the_clean_face's_outermost_heavy_atom_ang": 3.3, "binding_energy_eV": {"r²SCAN": 289.62, "HSE06": 289.7, "PBEsol": 289.68}, "shifts": [{"from": "free Hf(MeCp)2Me(OMe)'s C bonded to H, 2 C and Hf (the mean of 8 such atoms, at 289.80 eV in r²SCAN, which lie from 289.61 to 289.94)", "eV": {"r²SCAN": -0.18, "HSE06": -0.18, "PBEsol": -0.21}, "initial-state_part_in_r²SCAN_eV": 0.41, "final-state_part_in_r²SCAN_eV": -0.59}], "in_r²SCAN": {"bader_charge_without_and_with_the_hole_e": [-0.11, -1.27], "species'_gain_of_bader_electrons_with_the_hole": 0.1, "range_of_the_like_atoms'_initial-state_shifts_from_this_one_eV": [-0.15, 0.11], "correction_for_the_hole's_images_already_included_eV": 2.3}}, {"line": "C 1s", "atom": "C3", "which_is": "C in C12H14Hf, bonded to 3 C and Hf", "atoms_like_it_with_itself": 2, "bond_lengths_ang": {"C": [1.42, 1.42, 1.5], "Hf": [2.53]}, "height_over_the_clean_face's_outermost_heavy_atom_ang": 2.0, "binding_energy_eV": {"r²SCAN": 290.0, "HSE06": 290.1, "PBEsol": 290.11}, "shifts": [{"from": "free Hf(MeCp)2Me(OMe)'s C bonded to 3 C and Hf", "eV": {"r²SCAN": 0.0, "HSE06": 0.01, "PBEsol": -0.01}, "initial-state_part_in_r²SCAN_eV": 0.54, "final-state_part_in_r²SCAN_eV": -0.54}], "in_r²SCAN": {"bader_charge_without_and_with_the_hole_e": [-0.04, -1.26], "species'_gain_of_bader_electrons_with_the_hole": 0.09, "range_of_the_like_atoms'_initial-state_shifts_from_this_one_eV": [0.0, 0.09], "correction_for_the_hole's_images_already_included_eV": 2.27}}, {"line": "C 1s", "atom": "C4", "which_is": "C in C12H14Hf, bonded to 3 H and C", "atoms_like_it_with_itself": 2, "bond_lengths_ang": {"H": [1.09, 1.09, 1.09], "C": [1.5]}, "height_over_the_clean_face's_outermost_heavy_atom_ang": 1.6, "binding_energy_eV": {"r²SCAN": 290.2, "HSE06": 290.22, "PBEsol": 290.15}, "shifts": [{"from": "free Hf(MeCp)2Me(OMe)'s C bonded to 3 H and C", "eV": {"r²SCAN": -0.3, "HSE06": -0.28, "PBEsol": -0.34}, "initial-state_part_in_r²SCAN_eV": 0.35, "final-state_part_in_r²SCAN_eV": -0.65}], "in_r²SCAN": {"bader_charge_without_and_with_the_hole_e": [0.06, -1.09], "species'_gain_of_bader_electrons_with_the_hole": 0.05, "range_of_the_like_atoms'_initial-state_shifts_from_this_one_eV": [0.0, 0.25], "correction_for_the_hole's_images_already_included_eV": 2.23}}, {"line": "O 1s", "atom": "O5", "which_is": "surface O bonded to Si, and to Hf of the species", "atoms_like_it_with_itself": 1, "bond_lengths_ang": {"Si": [1.59], "species Hf": [2.02]}, "height_over_the_clean_face's_outermost_heavy_atom_ang": 0.2, "binding_energy_eV": {"r²SCAN": 536.38, "HSE06": 536.32, "PBEsol": 536.49}, "shifts": [{"from": "the substrate's own line", "eV": {"r²SCAN": -1.6, "HSE06": -1.63, "PBEsol": -1.46}, "initial-state_part_in_r²SCAN_eV": -0.87, "final-state_part_in_r²SCAN_eV": -0.73}], "in_r²SCAN": {"bader_charge_without_and_with_the_hole_e": [-1.5, -0.85], "correction_for_the_hole's_images_already_included_eV": 2.16}}], "agreement_of_the_functionals": {"shifts_whose_sign_they_agree_on": 3, "shifts_whose_sign_they_disagree_on": 0, "other_shifts_within_0.1_eV_of_zero_in_one_or_more": 2, "their_mean_span": "0.09 eV, or 20% of the shifts' mean size"}, "clean_face's_top_atoms'_binding_energies_in_r²SCAN_eV": ["O bonded to H and Si, 0.3 Å deep: 538.52", "O bonded to 2 Si, 1.3 Å deep: 538.13", "O bonded to 2 Si, 1.9 Å deep: 538.04", "O bonded to 2 Si, 2.9 Å deep: 537.98"], "structure": {"about": "In Å, with z along the outward normal. The atoms with lines are numbered, and the rest of the species and the slab's nearest atoms follow.", "cell_ang": [[12.857, 0.0, 0.0], [-2.052, 12.692, 0.0], [0.0, 0.0, 23.0]], "atoms": ["Hf1 0.00 0.00 0.00", "C2 2.07 -0.05 1.33", "C3 1.78 1.79 -0.01", "C4 1.52 3.20 -0.43", "O5 -0.72 0.45 -1.83", "C 1.66 1.30 1.32", "C 2.23 0.72 -0.81", "C 2.40 -0.43 0.01", "H 1.36 1.89 2.17", "H 0.71 3.28 -1.16", "H 2.41 3.63 -0.90", "H 1.26 3.82 0.43", "H 2.40 0.76 -1.88", "H 2.78 -1.39 -0.31", "H 2.13 -0.69 2.20", "C -1.44 -0.06 2.02", "C -2.34 -0.06 0.92", "C -3.29 1.05 0.58", "C -2.13 -1.26 0.20", "C -1.11 -2.01 0.85", "C -0.71 -1.28 2.00", "H -1.37 0.72 2.76", "H -3.43 1.71 1.44", "H -4.26 0.66 0.28", "H -2.91 1.67 -0.24", "H -2.63 -1.57 -0.70", "H -0.78 -3.00 0.57", "H 0.02 -1.58 2.72", "Si -0.53 1.04 -3.30", "H -3.21 0.11 -2.02", "O 2.97 -2.98 -1.99", "H -4.33 2.49 -1.89", "O 0.70 2.11 -3.33", "O -1.90 1.83 -3.71", "H 0.17 -2.82 -1.87", "O 3.23 2.20 -3.98", "O -0.30 -0.11 -4.43", "O -4.12 0.09 -2.34", "O -0.63 -3.23 -2.21", "O 1.88 -1.32 -3.71", "O 5.01 3.27 -2.29", "O -4.63 3.40 -1.98", "H 2.19 6.44 -2.00", "H 3.10 -3.93 -1.98", "O 1.92 4.41 -3.91", "O 4.46 -1.17 -3.29", "Si 3.21 -2.19 -3.39", "Si 1.78 2.84 -4.27", "O -3.52 -2.02 -3.86", "H 4.83 5.72 -1.83", "O 1.29 6.47 -2.33", "Si 4.79 2.57 -3.75"]}, "run_times": ["the ground state of a slab in VASP, in PBEsol and then r²SCAN and then HSE06, with its answer to a field (138 atoms): 3,825 s on 16 vCPUs (AMD EPYC).", "a core hole of a slab in VASP, in PBEsol and then r²SCAN and then HSE06, 5 runs (138 atoms): 1,504 to 2,545 s each on 16 vCPUs (AMD EPYC, Intel Xeon)."]}